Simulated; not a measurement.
{"material": "amorphous SiO₂/largely crystalline HfO₂ with an oxide layer of Dy, at 10.9×10¹⁴ cations/cm²", "family": "thinner and thicker dipole layers between amorphous silica and largely crystalline hafnia", "design": {"dopant": "Dy", "codopant": null, "share": 50, "cations": 12}, "added_cations_1e14_per_cm2": {"Dy": 10.88}, "method": "Learned potentials made this structure. NEP89 quenched the two films, and PET-MAD relaxed them, and then, with every mass set to 25 u, melted the middle of the stack at 5000 K, held it at 3200 K for 4.5 ps, cooled it to 1400 K in 9 ps and then to 100 K, and relaxed it. r²SCAN in our DFT code at 500 eV (PAW, Γ point, dipole correction) then relaxed it for up to 12 steps, towards 0.12 eV/Å. Atoms tagged 0 stayed where the potentials put them, and those tagged 2 moved as one body. The undoped stacks' and crystalline oxides' values were calculated beforehand in our DFT code, with the same PAW files. A threshold shift is the vacuum step of a blank, which is the same stack with a layer of HfO₂, less this stack's. The learned potential is poor for open 4f shells, so it melted Y in place of Dy, and only the DFT relaxation tells the two apart. There Dy is trivalent, with its 4f electrons held in the core, so their levels are left out of the gap. The blank's layer has as many cations as this one. What HSE06 adds to the blank is taken from a blank with eight. No cell was tested for whether bonds still join the silica to the hafnia.", "check_against_measurements": "At this dose the method failed its check. With La, Al and Y, mean shifts from the blank were 0.37 V off, where predicting no shift gives 0.29, though the three came out in the measured order. From the stack with no layer, which wasn't the check's zero, they were 0.20 V off. The measured values were interpolated or scaled from other doses, and the other elements and quantities are unchecked at this one. Measured with Dy alone, in other stacks: about −0.25 V from a 1 nm cap, of which an unknown share reached the interface (Van Elshocht et al., Journal of Vacuum Science and Technology B 27, 209, 2009).", "limits": "There is no silicon channel, gate metal or fixed charge, and the layer was put at the interface by hand. The potentials have no explicit long-range electrostatics. PET-MAD's energies favour large dipoles more than r²SCAN's do, so it probably exaggerates differences between layers. The slab's free faces can set its gap. The melt's height is fixed by an assumed volume for each oxide, which the added thickness mostly repeats.", "note": "This is one small glass. Its step scatters from glass to glass by 0.6 to 1.2 V, depending on the layer, so only the mean of many is a prediction. A state's shares are as our DFT code divides it among the atoms, and another division would give other shares.", "caution": "Some of these results are doubtful; see the notes after them.", "zero_of_the_shifts": "The blank only adds HfO₂ to HfO₂, which should shift nothing, yet its vacuum step lies 0.41 ± 0.05 V from that of the stack with no layer, for an unknown cause. So the zero of these shifts is unsure by about that much, and those from the blank were mostly more negative than the measured ones.", "threshold_shift_of_all_cells_V": {"mean": -0.648, "standard_error": 0.07, "cells": 127, "mean_from_the_stack_with_no_layer": -0.243}, "r2SCAN": {"vacuum_step_hafnia_less_silica_eV": -0.765, "slab_gap_eV": 4.039, "highest_filled_state_shares": {"O": 0.95, "Si": 0.0, "Hf": 0.04, "Dy": 0.0}, "lowest_empty_state_shares": {"O": 0.64, "Si": 0.06, "Hf": 0.07, "Dy": 0.24}, "threshold_shift_V": -1.108, "largest_force_left_eV_per_angstrom": 0.462, "dopants": {"Dy": {"effective_coordination_number": 5.6, "oxygen_bond_angstrom": 2.282, "share_of_its_oxygens_on_Si": 0.42, "share_of_its_oxygens_on_Hf": 0.55}}, "Si_O_Si_bridges": 41, "oxygens_on_one_Si": 14, "O_O_bonds": 0}, "structure_from_the_learned_potentials": {"cell_angstrom": [10.5, 10.5, 30.0], "elements": "O O O O Si O O Si O Si O Si O O O O O Si Si O O Si Si Si O Si O O O Si O O O Si Si O O O Si O Si O O Si O Si O O Si O O O O O Si O O O O O O Si O Si Si O O O Si O O Si O O Hf O O O O O Hf O Hf Hf O O O Hf Hf O Hf Hf O O Hf Hf O O O O O O O O O Hf O O Hf Hf O O O O O O O Hf O O O Hf Hf Hf O Hf Hf O O O Hf O O O Hf O O O Hf O Hf O Hf O O Dy O O O O Dy O Dy O Dy O Dy Dy O O Dy Dy O O O O O Dy O O Dy Dy O Dy", "tags": "111010101100111010101010011111110101000001110000000000011001110011110001112212122212112122222111111122121221212212112121112111222212211221112122111111111111111111111111111111", "positions_angstrom": [[9.406, 9.075, 15.838], [8.944, 5.964, 8.969], [2.27, 8.538, 19.349], [5.884, 2.443, 5.286], [1.945, 9.279, 13.221], [0.564, 1.267, 5.201], [9.555, 2.694, 14.325], [8.22, 1.629, 8.086], [10.163, 4.023, 10.301], [1.676, 7.2, 11.052], [4.979, 0.571, 7.052], [3.121, 4.092, 7.469], [6.708, 9.716, 11.425], [2.331, 7.684, 9.624], [0.699, 9.877, 14.078], [8.508, 2.124, 5.047], [7.434, 2.147, 12.762], [9.2, 8.319, 5.664], [2.604, 7.108, 8.153], [8.0, 7.351, 5.057], [5.597, 1.134, 9.493], [5.835, 0.018, 8.305], [8.89, 3.046, 15.901], [1.862, 1.843, 8.564], [3.276, 1.653, 5.418], [6.32, 8.566, 10.374], [8.517, 2.083, 9.624], [2.632, 5.425, 8.458], [9.231, 8.133, 13.412], [9.669, 9.39, 14.282], [0.203, 6.534, 10.847], [2.66, 6.268, 11.895], [7.012, 6.582, 7.334], [9.537, 5.523, 10.401], [3.934, 6.487, 5.956], [5.469, 9.126, 9.044], [9.583, 1.3, 7.283], [5.411, 6.386, 5.262], [4.66, 1.943, 6.236], [0.157, 7.94, 5.014], [6.974, 6.236, 5.733], [2.899, 0.024, 12.847], [3.106, 1.93, 9.591], [9.952, 2.434, 10.333], [1.915, 0.639, 7.472], [9.534, 1.0, 5.68], [1.792, 3.168, 7.601], [2.84, 7.321, 5.097], [8.152, 7.243, 8.295], [7.395, 0.229, 7.898], [2.162, 9.77, 5.211], [4.149, 7.168, 7.398], [7.429, 4.682, 5.415], [3.195, 5.057, 6.181], [1.643, 8.293, 5.594], [4.692, 1.153, 14.375], [5.75, 7.331, 11.286], [9.048, 9.944, 5.412], [7.467, 2.858, 7.328], [9.926, 1.902, 11.87], [5.146, 3.598, 10.254], [3.57, 1.456, 13.21], [4.41, 3.12, 7.325], [1.981, 0.748, 5.826], [4.568, 2.11, 10.252], [0.608, 1.673, 9.553], [7.676, 8.077, 9.578], [4.553, 1.716, 11.884], [7.337, 3.072, 5.72], [9.196, 7.953, 7.266], [1.437, 8.235, 7.191], [8.951, 1.752, 13.141], [9.018, 0.896, 19.143], [4.346, 9.094, 16.649], [2.238, 0.583, 24.558], [0.486, 6.981, 24.982], [5.703, 8.788, 19.363], [2.242, 9.829, 22.974], [4.453, 3.39, 16.793], [5.739, 9.837, 22.97], [9.238, 0.584, 24.556], [5.739, 7.31, 23.171], [9.301, 10.178, 20.854], [5.738, 0.586, 24.554], [7.602, 5.963, 21.025], [2.387, 0.861, 18.987], [5.738, 2.06, 23.164], [7.509, 2.264, 19.659], [7.49, 8.423, 23.454], [7.489, 4.541, 24.927], [5.738, 5.836, 24.559], [0.49, 3.169, 23.456], [3.99, 4.54, 24.931], [7.393, 0.766, 21.05], [7.45, 7.474, 19.579], [2.223, 4.673, 20.939], [5.813, 6.284, 19.301], [3.978, 3.457, 21.333], [0.688, 5.968, 20.485], [7.379, 6.434, 15.251], [0.489, 4.539, 24.927], [9.239, 7.305, 23.161], [2.341, 3.698, 19.168], [7.492, 6.983, 24.981], [3.862, 5.953, 20.902], [7.49, 3.173, 23.453], [2.239, 7.302, 23.168], [7.512, 8.686, 21.276], [3.988, 8.421, 23.458], [6.016, 8.128, 15.915], [7.489, 9.791, 24.929], [0.487, 9.788, 24.925], [9.138, 3.504, 19.268], [2.239, 2.052, 23.166], [4.084, 0.646, 20.96], [4.016, 8.646, 21.328], [3.987, 6.982, 24.986], [5.798, 4.888, 20.854], [9.24, 2.055, 23.166], [5.993, 8.414, 13.881], [6.049, 1.058, 18.576], [9.319, 4.811, 20.747], [3.988, 3.172, 23.456], [4.102, 7.453, 19.591], [5.827, 5.144, 13.242], [2.247, 10.131, 20.695], [2.238, 5.832, 24.559], [5.738, 4.588, 22.972], [3.988, 1.732, 24.982], [3.99, 9.79, 24.931], [2.865, 4.417, 17.291], [7.488, 1.734, 24.979], [9.236, 9.832, 22.971], [1.532, 2.966, 16.783], [5.749, 10.035, 20.915], [9.24, 4.582, 22.97], [0.489, 1.73, 24.985], [0.493, 3.557, 21.329], [0.381, 7.618, 19.364], [0.519, 0.727, 20.774], [9.238, 5.835, 24.553], [9.369, 1.786, 16.796], [0.49, 8.418, 23.453], [2.241, 4.581, 22.975], [9.224, 8.889, 19.221], [1.132, 3.667, 14.827], [7.549, 3.462, 21.343], [5.901, 3.546, 19.405], [8.768, 0.22, 13.733], [9.124, 6.321, 18.977], [2.663, 7.543, 16.307], [1.435, 8.605, 11.852], [8.347, 10.233, 17.352], [2.752, 8.207, 14.128], [4.301, 6.886, 13.062], [2.543, 2.595, 13.611], [6.64, 3.917, 11.663], [0.485, 2.107, 18.749], [3.247, 6.292, 18.096], [7.303, 3.15, 15.798], [4.964, 0.753, 16.582], [6.405, 0.074, 13.341], [0.412, 8.713, 21.233], [9.653, 4.483, 16.072], [4.673, 6.606, 15.53], [0.635, 7.383, 17.367], [6.674, 10.222, 15.819], [7.523, 6.978, 13.0], [2.19, 5.366, 15.64], [8.319, 5.413, 11.511], [5.865, 4.702, 15.423], [4.094, 2.217, 19.505], [7.421, 7.977, 17.455], [9.158, 6.645, 16.679]]}, "structure_after_r2SCAN": {"cell_angstrom": [10.5, 10.5, 30.0], "elements": "O O O O Si O O Si O Si O Si O O O O O Si Si O O Si Si Si O Si O O O Si O O O Si Si O O O Si O Si O O Si O Si O O Si O O O O O Si O O O O O O Si O Si Si O O O Si O O Si O O Hf O O O O O Hf O Hf Hf O O O Hf Hf O Hf Hf O O Hf Hf O O O O O O O O O Hf O O Hf Hf O O O O O O O Hf O O O Hf Hf Hf O Hf Hf O O O Hf O O O Hf O O O Hf O Hf O Hf O O Dy O O O O Dy O Dy O Dy O Dy Dy O O Dy Dy O O O O O Dy O O Dy Dy O Dy", "tags": "111010101100111010101010011111110101000001110000000000011001110011110001112212122212112122222111111122121221212212112121112111222212211221112122111111111111111111111111111111", "positions_angstrom": [[9.716, 9.765, 15.572], [8.961, 5.969, 8.935], [2.453, 9.583, 18.57], [5.884, 2.443, 5.286], [1.975, 9.795, 12.77], [0.564, 1.267, 5.201], [9.583, 3.392, 13.729], [8.22, 1.629, 8.086], [10.103, 4.116, 10.414], [1.586, 7.319, 11.039], [4.979, 0.571, 7.052], [3.121, 4.092, 7.469], [6.788, 9.654, 11.422], [2.35, 7.632, 9.63], [0.709, 10.38, 13.584], [8.508, 2.124, 5.047], [7.364, 2.511, 12.536], [9.2, 8.319, 5.664], [2.607, 7.089, 8.147], [8.0, 7.351, 5.057], [5.626, 1.169, 9.468], [5.835, 0.018, 8.305], [9.245, 3.755, 15.358], [1.862, 1.843, 8.564], [3.276, 1.653, 5.418], [6.256, 8.576, 10.342], [8.508, 2.162, 9.576], [2.638, 5.414, 8.457], [9.194, 8.568, 13.33], [9.726, 9.919, 13.988], [0.102, 6.669, 10.865], [2.387, 6.388, 12.079], [7.012, 6.582, 7.334], [9.462, 5.619, 10.422], [3.934, 6.487, 5.956], [5.414, 9.152, 9.038], [9.583, 1.3, 7.283], [5.411, 6.386, 5.262], [4.66, 1.943, 6.236], [0.157, 7.94, 5.014], [6.974, 6.236, 5.733], [2.712, 0.618, 12.22], [3.131, 1.957, 9.565], [9.93, 2.518, 10.271], [1.915, 0.639, 7.472], [9.534, 1.0, 5.68], [1.792, 3.168, 7.601], [2.84, 7.321, 5.097], [8.152, 7.243, 8.295], [7.395, 0.229, 7.898], [2.162, 9.77, 5.211], [4.149, 7.168, 7.398], [7.429, 4.682, 5.415], [3.195, 5.057, 6.181], [1.643, 8.293, 5.594], [4.364, 1.38, 14.187], [5.605, 7.384, 11.243], [9.048, 9.944, 5.412], [7.467, 2.858, 7.328], [9.896, 1.855, 11.727], [5.148, 3.766, 9.987], [3.482, 1.891, 12.907], [4.41, 3.12, 7.325], [1.981, 0.748, 5.826], [4.632, 2.262, 10.102], [0.594, 1.762, 9.512], [7.615, 8.044, 9.572], [4.726, 2.029, 11.777], [7.337, 3.072, 5.72], [9.196, 7.953, 7.266], [1.437, 8.235, 7.191], [8.888, 2.165, 12.923], [9.156, 1.934, 18.361], [4.437, 9.496, 16.622], [2.53, 1.792, 23.747], [0.778, 8.19, 24.171], [6.042, 9.909, 18.644], [2.534, 11.038, 22.162], [4.516, 4.051, 16.406], [6.031, 11.046, 22.159], [9.53, 1.793, 23.745], [6.031, 8.519, 22.36], [9.567, 11.313, 20.066], [6.03, 1.796, 23.743], [7.766, 7.097, 20.332], [3.062, 1.674, 17.973], [6.03, 3.269, 22.353], [7.777, 3.377, 18.896], [7.782, 9.632, 22.643], [7.781, 5.75, 24.116], [6.03, 7.045, 23.748], [0.782, 4.378, 22.645], [4.282, 5.749, 24.119], [7.705, 1.97, 20.368], [7.707, 8.571, 18.948], [2.517, 5.849, 20.062], [6.028, 7.407, 18.428], [4.292, 4.662, 20.498], [0.915, 7.118, 19.929], [7.418, 7.009, 15.038], [0.781, 5.748, 24.116], [9.531, 8.514, 22.35], [2.494, 4.579, 18.433], [7.784, 8.192, 24.17], [4.189, 7.143, 20.21], [7.782, 4.382, 22.642], [2.531, 8.511, 22.357], [7.827, 9.91, 20.514], [4.28, 9.63, 22.647], [6.104, 8.613, 15.731], [7.781, 11.0, 24.118], [0.779, 10.998, 24.113], [9.457, 4.534, 18.457], [2.531, 3.261, 22.355], [4.302, 1.841, 20.266], [4.257, 9.837, 20.463], [4.279, 8.191, 24.175], [6.011, 6.042, 20.042], [9.532, 3.264, 22.355], [5.853, 8.76, 13.738], [6.196, 2.024, 18.14], [9.587, 5.873, 19.999], [4.28, 4.382, 22.644], [4.334, 8.591, 18.795], [5.791, 5.454, 13.305], [2.591, 11.215, 19.89], [2.53, 7.042, 23.748], [6.03, 5.797, 22.161], [4.28, 2.941, 24.171], [4.282, 10.999, 24.12], [3.033, 5.346, 16.559], [7.78, 2.943, 24.168], [9.528, 11.042, 22.16], [1.675, 4.057, 15.963], [6.032, 11.294, 20.092], [9.532, 5.791, 22.159], [0.781, 2.939, 24.174], [0.781, 4.701, 20.538], [0.612, 8.671, 18.74], [0.871, 1.811, 19.75], [9.53, 7.044, 23.742], [9.954, 2.489, 16.077], [0.782, 9.627, 22.642], [2.533, 5.79, 22.164], [9.462, 9.93, 18.51], [1.288, 4.713, 13.93], [7.846, 4.613, 20.518], [6.228, 4.711, 18.521], [8.688, 0.718, 13.689], [9.37, 7.317, 18.404], [2.694, 8.364, 15.905], [1.414, 8.83, 11.608], [8.478, 11.126, 16.678], [2.958, 8.951, 13.742], [4.162, 7.067, 13.201], [2.621, 3.191, 13.127], [6.413, 4.29, 11.608], [0.689, 3.138, 17.908], [3.125, 7.064, 17.769], [7.67, 3.657, 15.7], [4.763, 1.217, 16.431], [6.247, 0.432, 13.17], [0.697, 9.896, 20.486], [9.846, 5.275, 15.345], [4.734, 6.999, 15.534], [0.802, 8.149, 16.807], [6.573, 10.739, 15.449], [7.447, 7.433, 12.818], [2.425, 6.336, 14.828], [8.214, 5.639, 11.483], [6.175, 5.207, 15.468], [4.396, 3.375, 18.72], [7.745, 8.827, 16.884], [9.368, 7.442, 16.138]]}, "notes_on_the_results": {"known_limit": "Where our DFT code holds a lanthanide's 4f shell in the core, it uses pslibrary's PAW files with an added f projector. That projector was set by agreement with VASP, so a repeat in VASP isn't wholly independent. "}, "run_times": ["melt and quench of 2 cells with the learned potential PET-MAD, 64 runs (174 atoms): 2,479 to 5,408 s each on 4 vCPUs (AMD EPYC, Intel Xeon).", "r²SCAN relaxation in our DFT code, 127 runs (174 atoms): 151 to 1,354 s each on 16 vCPUs (AMD EPYC, Intel Xeon).", "HSE06 single point in our DFT code, 4 runs (174 atoms): 646 to 1,273 s each on 16 vCPUs (AMD EPYC, Intel Xeon)."]}